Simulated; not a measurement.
{"material": "amorphous Fe₇₆Co₁₄B₁₀", "nominal_atomic_percent": {"B": 10.0, "Co": 14.0, "Fe": 76.0}, "how_its_cells_were_made": "The learned potential PET-OMat-S 1.0 cooled 4 melts of about 100 atoms (starting temperature 2600 to 2800 K) at 70 to 77 K/ps, with its pressure corrected to DFT's, to 45% of their starting temperature, and then to 300 K in a few ps. VASP, in r²SCAN at one k-point, with collinear spin from a ferromagnetic start, then relaxed each glass's atoms and volume at 0 K. So fast a quench leaves more disorder than a real glass has, and the composition may really crystallise or unmix.", "cell": "Number 2 of 4. One cell's values scatter about the glass's.", "atoms_in_the_cell": {"B": 10, "Co": 14, "Fe": 76}, "structure": {"method": "A learned potential's quench, relaxed in r²SCAN by VASP.", "cubic_cell_side_angstrom": 10.398, "positions_angstrom": {"B": [[7.55, 3.14, 1.95], [8.12, 10.13, 10.23], [0.21, 7.67, 6.12], [8.5, 9.12, 3.15], [2.26, 7.0, 8.89], [0.91, 6.1, 6.27], [7.49, 9.65, 4.58], [3.93, 2.92, 2.42], [3.12, 4.08, 6.4], [1.97, 9.21, 3.1]], "Co": [[9.1, 0.76, 8.83], [2.82, 5.02, 2.61], [6.7, 10.25, 2.66], [9.61, 2.46, 2.66], [9.2, 0.44, 4.27], [9.54, 5.68, 5.19], [3.84, 3.78, 8.31], [2.04, 3.13, 9.63], [8.05, 2.1, 6.75], [9.32, 6.91, 0.37], [5.79, 2.58, 7.31], [1.05, 3.82, 1.17], [0.26, 1.62, 0.7], [5.88, 4.69, 8.81]], "Fe": [[10.05, 4.54, 7.3], [2.84, 1.67, 1.02], [0.43, 5.26, 9.72], [2.2, 7.79, 6.8], [7.39, 1.91, 3.48], [0.74, 9.52, 4.98], [5.24, 9.37, 4.29], [6.68, 4.18, 0.46], [7.0, 6.15, 1.91], [4.18, 3.65, 0.46], [5.53, 1.74, 1.5], [0.98, 0.58, 2.77], [1.22, 0.85, 9.08], [1.36, 4.21, 5.32], [7.91, 1.78, 0.45], [2.71, 5.53, 10.39], [1.28, 7.58, 0.16], [9.26, 3.13, 5.07], [3.79, 7.96, 0.01], [3.63, 1.28, 8.27], [4.94, 6.29, 3.77], [4.72, 5.89, 1.18], [5.51, 2.11, 9.59], [7.7, 3.08, 8.85], [4.16, 6.43, 8.34], [1.71, 2.74, 7.31], [0.76, 6.06, 1.77], [10.26, 1.34, 6.86], [3.88, 10.04, 2.24], [5.22, 8.72, 8.44], [6.51, 6.65, 7.66], [5.07, 4.91, 6.42], [5.33, 8.12, 1.92], [5.61, 4.0, 2.72], [2.88, 0.35, 4.39], [4.43, 10.07, 6.48], [2.32, 9.12, 8.77], [9.09, 0.17, 1.74], [6.29, 3.38, 5.06], [9.07, 6.69, 2.98], [3.86, 2.15, 6.03], [0.21, 7.17, 8.38], [9.11, 4.39, 1.04], [0.07, 8.59, 2.37], [8.53, 10.12, 6.51], [1.83, 9.76, 0.87], [1.05, 6.97, 4.19], [10.1, 3.0, 9.17], [4.86, 1.62, 3.81], [3.14, 8.35, 4.57], [1.99, 5.25, 7.77], [6.73, 8.71, 6.36], [3.84, 3.87, 4.39], [3.01, 5.96, 5.43], [4.0, 0.03, 10.15], [0.07, 9.33, 7.56], [2.08, 0.23, 6.72], [8.73, 7.01, 6.97], [6.16, 9.79, 0.27], [9.02, 8.22, 4.94], [6.47, 0.8, 5.55], [7.09, 6.14, 5.18], [6.31, 7.11, 10.09], [0.99, 1.85, 4.91], [7.63, 4.52, 6.83], [1.96, 2.74, 2.98], [7.92, 8.46, 1.22], [8.38, 5.6, 9.07], [0.12, 4.51, 3.37], [7.96, 4.49, 3.48], [6.93, 7.86, 3.63], [8.02, 8.52, 8.83], [6.74, 0.38, 8.32], [10.1, 9.3, 10.07], [2.79, 7.46, 2.21], [4.79, 7.43, 6.08]]}}, "density": {"method": "The volume that VASP's r²SCAN gave after the learned potential's quench.", "known_error": "Against 31 measured amorphous metals it was 3% high on average, and its root-mean-square error in a change was 9%.", "g_per_cm3": 7.65}}